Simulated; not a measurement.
{"material": "amorphous Sb₃₂Ag₅Se₆₃", "nominal_atomic_percent": {"Ag": 5.0, "Sb": 32.0, "Se": 63.0}, "how_its_cells_were_made": "The learned potential PET-MAD-S 1.6 cooled 6 melts of about 100 atoms (starting temperature 1100 to 1300 K) at 8.7 to 9.9 K/ps, under 1 GPa and with its pressure corrected to DFT's, to 45% of their starting temperature, and then to 300 K in a few ps. VASP, in r²SCAN+rVV10 without spin, then relaxed each glass's atoms and volume at 0 K. The melts were cooled under a load, which was chosen to bring six trial glasses near their measured densities. So fast a quench leaves more disorder than a real glass has, and the composition may really crystallise or unmix.", "cell": "Number 3 of 6. One cell's values scatter about the glass's.", "atoms_in_the_cell": {"Ag": 5, "Sb": 31, "Se": 61}, "structure": {"method": "A learned potential's quench, last relaxed in r²SCAN+rVV10 by our DFT code.", "cubic_cell_side_angstrom": 14.154, "positions_angstrom": {"Ag": [[0.2, 3.79, 9.9], [6.58, 9.53, 8.67], [9.04, 11.53, 0.74], [3.17, 5.36, 7.11], [4.05, 0.61, 1.31]], "Sb": [[4.85, 2.14, 8.42], [10.0, 10.46, 7.36], [1.69, 12.48, 2.34], [6.77, 13.21, 10.99], [5.2, 10.69, 3.57], [11.17, 4.56, 11.26], [2.31, 9.24, 7.58], [12.12, 0.9, 11.59], [9.27, 0.53, 8.5], [12.5, 0.09, 3.71], [12.07, 8.12, 1.61], [3.75, 9.89, 13.98], [1.25, 3.58, 1.41], [1.36, 0.31, 12.88], [4.66, 13.37, 6.29], [11.52, 2.81, 1.14], [4.56, 5.2, 1.09], [7.3, 9.65, 12.18], [4.32, 2.31, 4.18], [0.67, 5.96, 12.42], [7.89, 0.34, 2.93], [12.26, 8.34, 11.17], [8.83, 5.18, 2.36], [12.37, 3.73, 5.82], [8.3, 8.8, 4.59], [3.98, 4.64, 11.29], [7.9, 3.68, 5.44], [7.19, 2.87, 13.42], [12.73, 12.88, 7.34], [0.8, 7.11, 4.67], [9.43, 6.6, 8.54]], "Se": [[2.62, 3.44, 8.7], [7.38, 1.1, 5.48], [0.54, 0.51, 1.26], [10.07, 2.26, 3.21], [9.16, 12.33, 3.17], [8.21, 0.49, 14.04], [1.97, 6.85, 8.96], [12.74, 9.98, 9.19], [11.62, 10.24, 12.89], [13.65, 12.99, 11.84], [3.12, 12.37, 13.76], [9.51, 9.19, 9.55], [12.38, 5.8, 13.29], [7.38, 12.89, 8.48], [11.7, 9.98, 3.43], [2.69, 4.27, 3.51], [3.14, 9.63, 2.36], [6.49, 3.43, 1.75], [8.9, 3.8, 7.73], [2.79, 0.95, 5.73], [0.11, 0.74, 7.99], [12.16, 11.61, 1.75], [6.07, 3.67, 10.11], [8.77, 11.81, 12.16], [5.26, 13.29, 3.09], [9.62, 4.28, 14.13], [12.48, 5.71, 9.38], [14.06, 2.59, 12.33], [3.39, 11.25, 5.41], [3.35, 12.79, 8.59], [5.93, 7.14, 2.59], [3.27, 7.25, 5.4], [8.99, 5.98, 11.06], [3.29, 2.74, 0.0], [11.26, 6.16, 3.07], [3.88, 7.1, 10.3], [6.82, 6.99, 8.03], [11.06, 12.99, 9.4], [11.11, 0.56, 14.08], [1.54, 6.21, 0.71], [0.09, 10.96, 0.9], [6.83, 6.88, 5.64], [6.25, 10.43, 0.33], [0.64, 8.46, 11.86], [12.69, 2.44, 8.21], [7.81, 7.25, 1.17], [0.2, 9.16, 6.14], [4.08, 0.16, 10.21], [5.88, 0.32, 13.46], [8.62, 1.16, 10.92], [0.18, 12.64, 4.57], [10.08, 9.0, 0.04], [10.47, 8.26, 5.95], [5.21, 4.01, 6.04], [5.43, 10.67, 10.7], [0.19, 5.32, 6.49], [7.52, 10.58, 6.32], [13.9, 2.31, 4.38], [5.74, 5.81, 12.93], [11.06, 0.06, 5.91], [0.81, 10.78, 9.23]]}}, "density": {"method": "The volume that VASP's r²SCAN+rVV10 gave after the learned potential's quench.", "known_error": "It was about 4% under the measured density in 32 chalcogenide glasses and films.", "g_per_cm3": 5.35}, "thermal_conductivity": {"method": "Calculated by the harmonic theory of Allen and Feldman, in r²SCAN+rVV10 without spin, by our plane-wave PAW DFT code. That relaxed the cell's atoms again at its volume, to 0.003 eV/Å, and found its force constants by perturbation theory, at 420 eV and Γ. They were interpolated to 4×4×4 wavevectors. The long-ranged forces of the Born charges are left out in this cell, where the filled and empty levels at that k-point, which may be a defect's, lie within 0.5 eV, and the levels there are smeared by 0.05 eV. A mode's diffusivity sums its couplings to the others by the heat flux, and we gave that sum's delta function a Gaussian's standard deviation of 0.34 meV, which is four spacings of the lower half of the modes. The modes have Bose–Einstein statistics, and the structure is frozen at every temperature. Anharmonicity, the long free paths of sound waves, any electrons' heat and a film's interfaces are left out.", "known_error": "It usually reads low, and it failed its check on changes. For about 35 chalcogenide glasses and films at room temperature, it gave a median of about 0.75 of the measured value, and 0.6 to 1.15 for eight in ten. Most bulk selenides read about 0.7, as did Ge₂Sb₂Te₅, the best-measured film, while one laboratory's films and two Te-rich glasses mostly read high. It followed the changes among bulk Ge–Ga–Se glasses, but among like tellurides it did worse than assuming none. Other temperatures are unchecked, and many such glasses soften or crystallise below 600 K.", "at_300_k_w_per_m_k": 0.164, "along_x_y_and_z_at_300_k_w_per_m_k": [0.159, 0.159, 0.175], "by_temperature_w_per_m_k": {"100 K": 0.151, "150 K": 0.159, "200 K": 0.162, "250 K": 0.163, "300 K": 0.164, "400 K": 0.165, "500 K": 0.166, "600 K": 0.166}}, "run_times": ["r²SCAN+rVV10 relaxation, perturbation theory and Allen–Feldman sums in our DFT code (97 atoms): 3,285 s on 16 vCPUs (AMD EPYC)."]}